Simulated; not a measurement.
{"formula": "Ba3RhPd", "space_group": "P2_1/m", "property": "orbital make-up of the electronic states", "method": {"name": "r²SCAN, with Löwdin's projections of the states", "program": "our DFT code", "known_error": "In our tests on 61 crystals, our DFT code and VASP agreed within 0.05 eV on a centre and 1 point on a share nine times in ten, but another choice of orbitals often changes a share by 10 to 60% of itself, and typically moves a centre by 0.1 eV, or by 0.3 for an early metal's d and 0.7 for a metal's p."}, "notes": ["Our DFT code projects the states on free atoms' orbitals, made orthogonal by Löwdin's method, and our own script averages over energy, so counts and shares are approximate.", "A shell's centre is the mean energy of the middle 80% of its filled states, over all its element's atoms, and its marks are the means around their 10% and 90% points. Its count includes its share of the bonds, so a formally empty shell has one too.", "Energies are from the Fermi level, and states are counted down to −12 eV, or −17 for Ba 5p. A shell may have gaps between its marks, so its centre is a mean and needn't be a level. Weight in a distant band can pull a mark far out, and the centre too.", "Densities of states are of both spins, and are converged to about 5%, except beside narrow peaks and in dips. Those at the Fermi level are averaged over about 0.1 eV, so beside a steep edge they take in its tail.", "The rest of the states lies in shells that aren't named, such as most elements' outer s, or in no orbital, as between the atoms. Most metals' empty p shells aren't projected on, so their neighbours' counts and shares take in part of that weight.", "The empty d shell of Ba is projected on for the shares, and not for the counts.", "The d shell of Ba is wide enough to take in part of the neighbours' states, so its weight at the Fermi level can be too high.", "These states are calculated without spin–orbit coupling, which would split Ba 5p."], "caution": "The crystal's structure or ground state is in some doubt; see the notes after the results.", "structure": {"cell": {"a": 8.746, "b": 4.755, "c": 8.993, "beta": 113.35}, "sites": [["Ba", "2e", 0.0901, 0.25, 0.2273], ["Ba", "2e", 0.3052, 0.25, 0.9097], ["Ba", "2e", 0.6429, 0.25, 0.4142], ["Rh", "2e", 0.0326, 0.25, 0.5427], ["Pd", "2e", 0.6528, 0.25, 0.8264]], "relaxed_in": "r²SCAN", "starting_structure": "a calculated one from the Alexandria database"}, "values": {"filled_shells": {"Ba 5p": {"electrons_per_atom": 6.0, "centre_eV": -14.23, "lower_mark_eV": -14.7, "upper_mark_eV": -13.9}, "Rh 4d": {"electrons_per_atom": 8.7, "centre_eV": -2.18, "lower_mark_eV": -3.7, "upper_mark_eV": -1.0}, "Pd 4d": {"electrons_per_atom": 9.7, "centre_eV": -2.63, "lower_mark_eV": -2.8, "upper_mark_eV": -2.4}}, "states_at_the_fermi_level_per_eV_per_atom": 0.58, "mean_states_per_eV_per_atom_in_ranges_from_the_fermi_level": {"−1.5 to 0 eV": 0.61, "−0.3 to 0 eV": 0.59, "0 to 0.3 eV": 0.7, "0 to 1.5 eV": 1.09}, "shares_at_the_fermi_level_percent": {"Ba 5d": 54, "Rh 4d": 19, "Pd 4d": 2, "the rest": 25}, "states_at_the_fermi_level_per_eV_per_atom_of_its_element": {"Ba 5d": 0.52, "Rh 4d": 0.56, "Pd 4d": 0.068}}, "ground_state": {"method": "r²SCAN", "program": "our DFT code", "energy_above_hull_meV_per_atom": 50, "magnetic_order": "ferromagnetic", "kind_of_order_is_decided_in_this_method": false}, "notes_on_the_results": {"notes": ["Within 1.5 eV of the Fermi level the density of states, per eV and atom and averaged over about 0.1 eV, is highest (1.41) at +0.80 eV. Within 1.5 eV of the Fermi level it is lowest (0.31) at −0.95 eV.", "The remaining notes are on the crystal's structure and ground state.", "The magnetic order is undecided, since the lowest states are too close to rank with confidence. DFT often gives a metal weak moments that the real one lacks, so this one's may not be real.", "The ground state leaves out spin–orbit coupling, which is strong on Rh, and can change or remove the moments, and with them the order and any gap."]}, "run_times": {"this_property": ["Our DFT code, r²SCAN single point with density of states, 2 runs (10 atoms, 200 k-points, 896-point k-mesh for the density of states, spin-polarised): 2.3 to 2.6 min each on 16 vCPUs (AMD EPYC).", "Of these, the runs added for the analysis of the shells (methods run: r²SCAN) used 42 vCPU-minutes.", "Of these, the runs added for the analysis of the Fermi level (methods run: r²SCAN) used 36 vCPU-minutes.", "A calculation may also rest on runs that weren't added for it."]}}